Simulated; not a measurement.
{"material": "amorphous Hf₇₄Si₂₆ oxide", "family": "optical oxide films and glasses", "design": {"base": "Hf", "second": "Si", "second_percent": 26, "third": null, "third_percent": 0, "fourth": null, "fourth_percent": 0}, "nominal_atomic_percent": {"Hf": 24.67, "O": 66.67, "Si": 8.67}, "method": "One cell of this glass, which learned potentials quenched from the melt and DFT then relaxed. One cell's values scatter about the glass's. Springs kept the hot anions from pairing. So fast a quench leaves more disorder than a real glass has, and the composition may really crystallise or unmix. VASP then calculated the cells in r²SCAN+rVV10 at one k-point, without spin. A cell counts as relaxed if no force is over 0.15 eV/Å. A learned potential proposes how the ions follow a strain or a field, and directions in which it slides are pinned. That can leave one cell's modulus a fifth too high. The moduli are Voigt's averages, an upper bound. Neighbours are counted within 1.32 times the cation's usual distance to its three nearest anions, and their means are over the cations. The mean bond length averages each kind of bond's median. The formation energy is from the elements' crystals and molecules, whose runs had their own cutoff and k-meshes, with no correction. The electrons' responses are plain r²SCAN's. The spectrum is of independent electrons on a finer mesh, with the empty bands raised by HSE06's shift. Tauc's line is fitted where α is 30,000 to 200,000 per cm, and no gap is given where it ends well below the cells' lowest transitions. The index is at 633 nm, from ε∞ in a finite field, with that spectrum's dispersion.", "check_against_measurements": {"summary": "Against measurements on dense films and bulk glasses of oxides and oxynitrides, this method's mean error, and its root-mean-square error in a change, were: density 1% low and 5% (45 cases); Young's modulus 18% low and 21% (29 cases); index 1% high and 3% (34 cases); dielectric constant κ 3% low and 37% (76 cases); Tauc gap 13% low and 23% (31 cases, and 1 with no value). Over amorphous materials of all sorts, they were 1% high and 2% for 50 bond lengths, and 1% high and 13% for 53 coordination numbers. No formation energy or thermal conductivity was compared.", "properties": {"density": {"bar": "met", "least_change_taken_as_resolved": "12%"}, "Young's modulus": {"bar": "missed, with an error in a change of 21% (23% among films), against a bar of 11% and 64% for predicting no change", "least_change_taken_as_resolved": "26%"}, "refractive index": {"bar": "missed, with an error in a change of 4.1% among films, against a bar of 3.5% and 19% for predicting no change", "least_change_taken_as_resolved": "7%"}, "dielectric constant κ": {"bar": "missed, with an error in a change of 37% (45% among films), against a bar of 15% and 90% for predicting no change", "least_change_taken_as_resolved": "57%"}, "Tauc gap": {"bar": "missed, with an error in a change of 23%, against a bar of 9% and 39% for predicting no change", "least_change_taken_as_resolved": "26%"}, "mean bond length": {"bar": "missed, with an error in a change of 2.7% among films, against a bar of 2% and 22% for predicting no change", "least_change_taken_as_resolved": "4%"}, "mean coordination number": {"bar": "missed, with an error in a change of 13% (15% among films), against a bar of 10% and 69% for predicting no change", "least_change_taken_as_resolved": "17%"}}}, "atoms_in_the_cell": {"Hf": 25, "O": 68, "Si": 9}, "density_g_per_cm3": 7.296, "youngs_modulus_gpa": 115.003, "mean_coordination": 5.794, "mean_bond_length_angstrom": 2.033, "formation_energy_ev_per_atom": -3.469, "static_dielectric_constant": 13.046, "refractive_index": 1.91, "tauc_gap_ev": 5.712, "bulk_modulus_gpa": 94.78, "shear_modulus_gpa": 44.308, "electronic_dielectric_constant": 3.558, "hse06_gap_between_levels_at_gamma_ev": 5.321, "failures": [], "structure_from_the_learned_potential": {"cubic_cell_side_angstrom": 10.983, "positions_angstrom": {"Hf": [[6.446, 4.471, 2.146], [7.082, 7.381, 8.541], [5.023, 9.764, 9.594], [0.514, 2.955, 5.592], [7.604, 0.066, 6.495], [3.189, 0.64, 3.794], [6.844, 7.459, 0.937], [8.379, 10.219, 1.54], [8.614, 2.96, 8.041], [3.75, 3.78, 4.203], [0.516, 1.219, 2.272], [1.759, 8.614, 4.316], [4.863, 3.969, 7.736], [10.189, 8.383, 7.259], [4.236, 6.147, 10.34], [8.882, 5.513, 6.194], [1.465, 5.619, 7.082], [9.527, 6.979, 2.755], [9.765, 6.177, 10.08], [2.459, 9.586, 7.49], [4.283, 6.874, 6.433], [8.617, 1.928, 3.21], [10.332, 10.462, 4.768], [4.388, 1.333, 1.006], [8.614, 10.14, 9.473]], "O": [[3.055, 8.881, 9.32], [10.929, 1.02, 6.268], [2.961, 6.553, 8.301], [4.855, 10.901, 2.673], [0.712, 9.476, 6.094], [9.601, 3.531, 6.206], [9.788, 7.239, 0.722], [2.396, 2.212, 4.833], [6.816, 9.453, 8.37], [5.46, 5.738, 0.863], [1.649, 0.614, 8.251], [0.014, 5.636, 2.589], [4.195, 10.194, 0.457], [2.486, 6.916, 10.82], [5.094, 2.965, 5.704], [0.649, 6.247, 9.126], [7.697, 6.003, 2.057], [2.941, 9.364, 2.819], [9.986, 4.418, 10.873], [5.875, 0.839, 10.335], [4.169, 4.429, 9.494], [10.724, 8.54, 3.834], [7.198, 3.144, 3.976], [9.616, 10.59, 0.075], [8.055, 0.75, 8.343], [0.997, 8.473, 8.411], [2.396, 4.361, 2.845], [2.455, 1.064, 1.886], [8.188, 2.523, 10.362], [6.425, 3.062, 8.795], [5.042, 8.054, 4.978], [8.914, 6.0, 4.364], [8.35, 3.461, 1.79], [5.801, 2.958, 0.623], [10.713, 6.554, 6.593], [7.649, 6.472, 10.206], [1.067, 4.866, 4.978], [4.518, 8.872, 7.249], [10.677, 2.391, 3.667], [9.917, 0.018, 2.749], [3.348, 10.167, 5.396], [3.548, 5.017, 6.201], [5.252, 4.915, 3.615], [2.097, 6.848, 3.623], [5.251, 8.243, 1.873], [5.91, 10.605, 5.626], [9.182, 8.187, 9.027], [4.341, 2.307, 2.954], [6.988, 4.571, 6.316], [5.434, 7.785, 9.994], [7.457, 0.874, 2.05], [8.191, 7.273, 6.893], [1.205, 10.936, 3.894], [10.327, 10.407, 8.301], [8.91, 4.911, 8.378], [10.343, 2.068, 0.951], [8.583, 0.644, 4.791], [1.157, 3.752, 7.292], [5.574, 6.164, 7.833], [9.024, 9.619, 6.138], [8.056, 8.495, 2.43], [7.399, 2.111, 6.452], [3.975, 0.034, 8.334], [3.201, 1.639, 10.364], [2.433, 7.7, 6.13], [3.533, 2.525, 7.83], [10.345, 2.103, 8.604], [7.24, 9.405, 0.002]], "Si": [[6.535, 2.33, 10.263], [3.1, 1.353, 8.793], [9.267, 3.16, 0.481], [1.934, 7.425, 9.357], [0.027, 0.833, 7.911], [4.316, 9.505, 1.968], [6.668, 3.215, 5.5], [1.345, 5.435, 3.413], [4.827, 9.466, 5.716]]}}, "structure_relaxed_by_dft": {"cubic_cell_side_angstrom": 10.971, "positions_angstrom": {"Hf": [[6.417, 4.484, 2.146], [7.081, 7.378, 8.534], [5.043, 9.767, 9.596], [0.514, 2.959, 5.586], [7.596, 0.082, 6.48], [3.192, 0.634, 3.804], [6.852, 7.45, 0.931], [8.361, 10.218, 1.54], [8.606, 2.953, 8.037], [3.719, 3.783, 4.207], [0.519, 1.182, 2.274], [1.746, 8.591, 4.315], [4.876, 3.96, 7.706], [10.186, 8.369, 7.237], [4.246, 6.138, 10.288], [8.854, 5.51, 6.195], [1.471, 5.625, 7.075], [9.501, 6.983, 2.77], [9.756, 6.177, 10.055], [2.461, 9.586, 7.485], [4.288, 6.861, 6.42], [8.623, 1.95, 3.183], [10.318, 10.471, 4.773], [4.386, 1.33, 1.028], [8.628, 10.129, 9.463]], "O": [[3.056, 8.875, 9.31], [10.93, 1.021, 6.273], [2.98, 6.555, 8.285], [4.857, 10.882, 2.686], [0.715, 9.458, 6.086], [9.582, 3.532, 6.206], [9.725, 7.233, 0.724], [2.383, 2.202, 4.842], [6.824, 9.459, 8.355], [5.466, 5.73, 0.835], [1.66, 0.605, 8.246], [10.953, 5.613, 2.584], [4.197, 10.184, 0.465], [2.501, 6.907, 10.806], [5.074, 2.939, 5.673], [0.656, 6.246, 9.111], [7.667, 6.009, 2.089], [2.942, 9.363, 2.835], [9.986, 4.414, 10.853], [5.882, 0.826, 10.322], [4.178, 4.406, 9.465], [10.696, 8.523, 3.845], [7.189, 3.141, 3.963], [9.618, 10.589, 0.08], [8.082, 0.76, 8.326], [1.002, 8.462, 8.392], [2.377, 4.33, 2.811], [2.46, 1.045, 1.889], [8.179, 2.534, 10.35], [6.424, 3.05, 8.781], [5.045, 8.045, 4.967], [8.896, 5.978, 4.36], [8.308, 3.498, 1.782], [5.786, 2.956, 0.62], [10.693, 6.529, 6.581], [7.639, 6.457, 10.195], [1.093, 4.858, 4.957], [4.517, 8.853, 7.242], [10.679, 2.364, 3.683], [9.893, 0.0, 2.753], [3.335, 10.141, 5.408], [3.553, 5.0, 6.198], [5.218, 4.922, 3.627], [2.084, 6.839, 3.579], [5.249, 8.226, 1.862], [5.9, 10.604, 5.613], [9.177, 8.168, 9.015], [4.329, 2.299, 2.961], [6.947, 4.569, 6.308], [5.447, 7.79, 9.98], [7.443, 0.894, 2.033], [8.18, 7.281, 6.876], [1.201, 10.912, 3.889], [10.335, 10.384, 8.295], [8.876, 4.925, 8.375], [10.261, 2.067, 1.032], [8.585, 0.678, 4.788], [1.162, 3.754, 7.283], [5.564, 6.152, 7.849], [9.016, 9.627, 6.145], [8.04, 8.5, 2.441], [7.378, 2.118, 6.451], [3.985, 0.025, 8.33], [3.215, 1.635, 10.354], [2.426, 7.655, 6.105], [3.55, 2.504, 7.796], [10.345, 2.104, 8.608], [7.237, 9.399, 10.964]], "Si": [[6.525, 2.327, 10.251], [3.113, 1.352, 8.783], [9.239, 3.179, 0.489], [1.945, 7.429, 9.348], [0.035, 0.831, 7.915], [4.313, 9.485, 1.973], [6.646, 3.207, 5.479], [1.336, 5.42, 3.378], [4.827, 9.454, 5.713]]}}, "run_times": ["melt and quench on the learned potential PET-MAD-S 1.6, 6 runs (99 to 102 atoms): 3,770 to 7,107 s each on 4 vCPUs (AMD EPYC, Intel Xeon).", "r²SCAN+rVV10 relaxation in VASP, 6 runs (99 to 102 atoms): 357 to 834 s each on 16 vCPUs (AMD EPYC, Intel Xeon).", "r²SCAN response to a field in VASP, 4 runs (99 to 102 atoms): 1,188 to 1,568 s each on 16 vCPUs (AMD EPYC, Intel Xeon).", "r²SCAN+rVV10 force constants in VASP, 4 runs (99 to 102 atoms): 499 to 598 s each on 16 vCPUs (AMD EPYC, Intel Xeon).", "r²SCAN+rVV10 elastic constants in VASP, 6 runs (99 to 102 atoms): 722 to 1,341 s each on 16 vCPUs (AMD EPYC, Intel Xeon).", "HSE06 levels in VASP, 4 runs (99 to 102 atoms): 224 to 333 s each on 16 vCPUs (AMD EPYC, Intel Xeon).", "r²SCAN optical spectrum in VASP, 4 runs (99 to 102 atoms): 424 to 1,072 s each on 16 vCPUs (AMD EPYC, Intel Xeon)."]}